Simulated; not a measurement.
{"formula": "Ba2LuTaO6", "space_group": "Fm-3m", "property": "lattice thermal conductivity", "of": {"temperature_K": 300}, "method": {"name": "the phonons' Boltzmann equation by relaxation times, with three-phonon and isotope scattering, and wave-like tunnelling between branches, on forces from r²SCAN", "program": "The DFT code and phono3py 4.13, with our own scripts for the force constants", "known_error": "In our tests near 300 K, some in PBEsol, crystals that were too anharmonic for this method or had imaginary modes came out at 0.3 to 4 times the measured value."}, "notes": ["The crystal is taken as perfectly ordered, and any mixing of its elements on one kind of site, as in a solid solution, would usually lower the conductivity, and greatly if their masses differ widely.", "The values leave out spin–orbit coupling.", "The remaining notes are on the crystal's structure and ground state.", "In a wide-gap oxide of Ti, V, Nb, Ta, Mo or W, the gap in r²SCAN is typically 0 to 15% below the measured edge of absorption, by our tests.", "With spin–orbit coupling a gap in r²SCAN is usually too narrow, so it needn't be nearer the real one than the gap without."], "caution": "Some of these results are doubtful; see the notes after them.", "structure": {"cell": {"a": 8.385}, "sites": [["Ba", "8c", 0.25, 0.25, 0.25], ["Lu", "4a", 0, 0, 0], ["Ta", "4b", 0.5, 0.5, 0.5], ["O", "24e", 0.2621, 0, 0]], "relaxed_in": "r²SCAN", "starting_structure": "a calculated one from the Materials Project"}, "values": {"conductivity_W_per_m_K": null}, "ground_state": {"method": "r²SCAN", "program": "dft", "energy_above_hull_meV_per_atom": 0, "magnetic_order": "none"}, "notes_on_the_results": {"notes": ["The conductivity isn't settled, since the fitted force constants give imaginary phonons, among them one of 20i cm⁻¹ at Γ, with 100% of its kinetic energy on O, so the crystal may be unstable at 0 K in this method, though the error from the fit or the k-points can be as large in a soft mode.", "With the imaginary modes simply left out, phono3py gives 4.6 W/(m K) at 300 K, as a mean over directions. That is by relaxation times and tunnelling, and without four-phonon scattering. It may be far off, and counts as no value. In our test in DFT, five real crystals with modes of up to 110i cm⁻¹ came out at 0.3 to 1.9 times their measured conductivities.", "Its harmonic spectrum, by frozen waves, leaves it unsettled whether any mode is imaginary. The lowest came out at 6i cm⁻¹ at Γ."]}, "run_times": {"this_property": ["Drawing of randomly displaced supercells: 1 s on 4 vCPUs (Intel Xeon).", "r²SCAN single point, 46 runs: from 9 s (30 atoms, 4 k-points) to 27 s (40 atoms, 2×2×2 k-mesh) on 4 vCPUs (AMD EPYC), summing to 15 min.", "r²SCAN single point, 10 runs (50 atoms): from 9 s to 21 s (both of those: 2×2×2 k-mesh) on 16 vCPUs (AMD EPYC), summing to 2.2 min.", "r²SCAN DFPT permittivity and Born charges with their ground state (10 atoms, 4×4×4 k-mesh, further k-points of its own for the field's response): 16 s on 4 vCPUs (AMD EPYC).", "phono3py, harmonic phonons, after a fit of force constants to given forces (10 atoms, 729 q-points): 16 s on 16 vCPUs (Intel Xeon).", "phono3py, phonon Boltzmann transport by relaxation times with three-phonon scattering, after a fit of force constants to given forces (10 atoms, 729 q-points): 18 s on 16 vCPUs (Intel Xeon).", "Together these used 1.8 vCPU-hours."]}}